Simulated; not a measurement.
{"series": "Core levels after a step on Si(100)-(2×1), with one H on each dimer atom: M(NMe₂)₄ binds at Si–H and loses NMe₂ as HNMe₂", "what_changes": "the central atom M", "about": "These values are gathered from the members' own records, and the series may have further members that aren't given here. A pair of members is compared in the methods that have both. The methods disagree on it if two put it in opposite orders, each by more than any stated margin, and it's otherwise too close to tell if one is within that margin. Signs are counted likewise. A percentage is null where the mean size is within the margin. Agreement between methods doesn't show that they're right.", "quantities": [{"quantity": "N 1s binding energy from the clean face's vacuum level, in eV", "methods_and_checks": ["Plane-wave PAW DFT in VASP 6.6.1, as the difference of total energies with and without a core hole, corrected on a surface for the hole's periodic images. Each functional takes the same structure, which r²SCAN+rVV10 in our DFT code relaxed, mostly from a learned potential's proposal. Each element's binding energies are tied to one measured line, so the functionals' agreement on their size shows little, and it's their changes between members that test them. The runs have a frozen core, and on our test molecules r²SCAN's 2p shifts of Al, Si, P and S were on average 6 to 7% larger than all-electron PySCF's, by up to 0.6 eV, and some metals' were off by as large a share or more. A small shift whose initial- and final-state parts nearly cancel can be off by a larger one. A member with unlike atoms of an element gives the sort that its note names. Unless the quantity names an element, that atom can be of another element from one member to the next, as the one that binds comes first. Outside metals each face has its own zero, its vacuum level, so a change of binding energy between faces includes that of their potentials, and spectra wouldn't show it as it stands. Members can differ in their site and coverage, and their own records have the known errors."], "members": [{"member": "Sn", "note": "1s of N in C6H18N3Sn, bonded to 2 C and Sn; its sort is unchecked against measurements", "r²SCAN": 402.05, "HSE06": 402.09, "PBEsol": 402.22}, {"member": "Ti", "note": "1s of N in C6H18N3Ti, bonded to 2 C and Ti; its sort is unchecked against measurements", "r²SCAN": 402.96, "HSE06": 402.97, "PBEsol": 403.13}, {"member": "V", "note": "1s of N in C6H18N3V, bonded to 2 C and V; its sort is unchecked against measurements", "r²SCAN": 402.65, "HSE06": 402.63, "PBEsol": 402.83}, {"member": "Zr", "note": "1s of N in C6H18N3Zr, bonded to 2 C and Zr; its sort is unchecked against measurements", "r²SCAN": 402.95, "HSE06": 402.97, "PBEsol": 403.12}], "agreement": {"margin": 0.1, "all methods": {"on_each_member's_sign": {"agree": 4, "disagree": 0}, "on_each_pair's_order": {"agree": 5, "disagree": 0, "too_close_to_tell": 1}}, "HSE06 against r²SCAN": {"on_each_member's_sign": {"agree": 4, "disagree": 0}, "on_each_pair's_order": {"agree": 5, "disagree": 0, "too_close_to_tell": 1}, "mean_difference": 0.0125, "mean_absolute_difference_as_percent_of_the_mean_size": 0.0, "mean_absolute_difference_in_changes_between_members_as_percent_of_their_mean_size": 6.3}, "PBEsol against r²SCAN": {"on_each_member's_sign": {"agree": 4, "disagree": 0}, "on_each_pair's_order": {"agree": 5, "disagree": 0, "too_close_to_tell": 1}, "mean_difference": 0.173, "mean_absolute_difference_as_percent_of_the_mean_size": 0.0, "mean_absolute_difference_in_changes_between_members_as_percent_of_their_mean_size": 1.0}}}, {"quantity": "C 1s binding energy from the clean face's vacuum level, in eV", "methods_and_checks": ["Plane-wave PAW DFT in VASP 6.6.1, as the difference of total energies with and without a core hole, corrected on a surface for the hole's periodic images. Each functional takes the same structure, which r²SCAN+rVV10 in our DFT code relaxed, mostly from a learned potential's proposal. Each element's binding energies are tied to one measured line, so the functionals' agreement on their size shows little, and it's their changes between members that test them. The runs have a frozen core, and on our test molecules r²SCAN's 2p shifts of Al, Si, P and S were on average 6 to 7% larger than all-electron PySCF's, by up to 0.6 eV, and some metals' were off by as large a share or more. A small shift whose initial- and final-state parts nearly cancel can be off by a larger one. A member with unlike atoms of an element gives the sort that its note names. Unless the quantity names an element, that atom can be of another element from one member to the next, as the one that binds comes first. Outside metals each face has its own zero, its vacuum level, so a change of binding energy between faces includes that of their potentials, and spectra wouldn't show it as it stands. Members can differ in their site and coverage, and their own records have the known errors."], "members": [{"member": "Sn", "note": "1s of C in C6H18N3Sn, bonded to 3 H and N; its sort is unchecked against measurements", "r²SCAN": 289.85, "HSE06": 289.84, "PBEsol": 289.83}, {"member": "Ti", "note": "1s of C in C6H18N3Ti, bonded to 3 H and N; its sort is unchecked against measurements", "r²SCAN": 290.93, "HSE06": 290.93, "PBEsol": 290.89}, {"member": "V", "note": "1s of C in C6H18N3V, bonded to 3 H and N; its sort is unchecked against measurements", "r²SCAN": 290.61, "HSE06": 290.6, "PBEsol": 290.57}, {"member": "Zr", "note": "1s of C in C6H18N3Zr, bonded to 3 H and N; its sort is unchecked against measurements", "r²SCAN": 290.96, "HSE06": 290.97, "PBEsol": 290.93}], "agreement": {"margin": 0.1, "all methods": {"on_each_member's_sign": {"agree": 4, "disagree": 0}, "on_each_pair's_order": {"agree": 5, "disagree": 0, "too_close_to_tell": 1}}, "HSE06 against r²SCAN": {"on_each_member's_sign": {"agree": 4, "disagree": 0}, "on_each_pair's_order": {"agree": 5, "disagree": 0, "too_close_to_tell": 1}, "mean_difference": -0.0025, "mean_absolute_difference_as_percent_of_the_mean_size": 0.0, "mean_absolute_difference_in_changes_between_members_as_percent_of_their_mean_size": 1.9}, "PBEsol against r²SCAN": {"on_each_member's_sign": {"agree": 4, "disagree": 0}, "on_each_pair's_order": {"agree": 5, "disagree": 0, "too_close_to_tell": 1}, "mean_difference": -0.0325, "mean_absolute_difference_as_percent_of_the_mean_size": 0.0, "mean_absolute_difference_in_changes_between_members_as_percent_of_their_mean_size": 1.9}}}, {"quantity": "shift from the substrate's own line, of a surface atom that the species has changed, in eV", "methods_and_checks": ["Plane-wave PAW DFT in VASP 6.6.1, as the difference of total energies with and without a core hole, corrected on a surface for the hole's periodic images. Each functional takes the same structure, which r²SCAN+rVV10 in our DFT code relaxed, mostly from a learned potential's proposal. Each element's binding energies are tied to one measured line, so the functionals' agreement on their size shows little, and it's their changes between members that test them. The runs have a frozen core, and on our test molecules r²SCAN's 2p shifts of Al, Si, P and S were on average 6 to 7% larger than all-electron PySCF's, by up to 0.6 eV, and some metals' were off by as large a share or more. A small shift whose initial- and final-state parts nearly cancel can be off by a larger one. A member with unlike atoms of an element gives the sort that its note names. Unless the quantity names an element, that atom can be of another element from one member to the next, as the one that binds comes first. Outside metals each face has its own zero, its vacuum level, so a change of binding energy between faces includes that of their potentials, and spectra wouldn't show it as it stands. Members can differ in their site and coverage, and their own records have the known errors."], "members": [{"member": "Sn", "note": "2p3/2 of surface Si bonded to 3 Si, and to Sn of the species; its sort is unchecked against measurements", "r²SCAN": 0.14, "HSE06": 0.18, "PBEsol": 0.14}, {"member": "Ti", "note": "2p3/2 of surface Si bonded to 3 Si, and to Ti of the species; its sort is unchecked against measurements", "r²SCAN": -0.36, "HSE06": -0.32, "PBEsol": -0.32}, {"member": "V", "note": "2p3/2 of surface Si bonded to 3 Si, and to V of the species; its sort is unchecked against measurements", "r²SCAN": -0.38, "HSE06": -0.35, "PBEsol": -0.33}, {"member": "Zr", "note": "2p3/2 of surface Si bonded to 3 Si, and to Zr of the species; its sort is unchecked against measurements", "r²SCAN": -0.4, "HSE06": -0.36, "PBEsol": -0.34}], "agreement": {"margin": 0.1, "all methods": {"on_each_member's_sign": {"agree": 4, "disagree": 0}, "on_each_pair's_order": {"agree": 3, "disagree": 0, "too_close_to_tell": 3}}, "HSE06 against r²SCAN": {"on_each_member's_sign": {"agree": 4, "disagree": 0}, "on_each_pair's_order": {"agree": 3, "disagree": 0, "too_close_to_tell": 3}, "mean_difference": 0.0375, "mean_absolute_difference_as_percent_of_the_mean_size": 11.7, "mean_absolute_difference_in_changes_between_members_as_percent_of_their_mean_size": 1.8}, "PBEsol against r²SCAN": {"on_each_member's_sign": {"agree": 4, "disagree": 0}, "on_each_pair's_order": {"agree": 3, "disagree": 0, "too_close_to_tell": 3}, "mean_difference": 0.0375, "mean_absolute_difference_as_percent_of_the_mean_size": 11.7, "mean_absolute_difference_in_changes_between_members_as_percent_of_their_mean_size": 11.6}}}]}